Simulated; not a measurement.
{"formula": "HgGe4Br8", "space_group": "C2/m", "property": "electric field gradients and quadrupole couplings", "method": {"name": "r²SCAN+rVV10", "program": "dft", "known_error": "These runs use's own PAW data, which differ from the ground state's."}, "notes": ["The gradients are for atoms at rest. Vzz is the tensor's principal value of largest size. A coupling is the size of eQVzz/h, for the isotope's tabulated quadrupole moment Q (Stone, IAEA, INDC(NDS)-0833, 2021). A site's number counts its element's sites in the structure's order.", "Spin–orbit coupling is left out, which can move the gradients at and beside Hg. In our tests it moved some heavy elements' by next to nothing, and Bi's in Bi₂Se₃ by over half.", "We haven't compared a gradient at Hg with measurement, so the known error doesn't cover it.", "The remaining notes are on the crystal's structure and ground state.", "The gap of a halide in r²SCAN+rVV10 is typically 25 to 35% too narrow, by our tests."], "structure": {"cell": {"a": 19.739, "b": 3.955, "c": 13.371, "beta": 129.19}, "sites": [["Hg", "2a", 0, 0, 0], ["Ge", "4i", 0.1541, 0, 0.4749], ["Ge", "4i", 0.3411, 0, 0.1587], ["Br", "4i", 0.0418, 0, 0.7643], ["Br", "4i", 0.2969, 0, 0.9308], ["Br", "4i", 0.3205, 0, 0.6637], ["Br", "4i", 0.3751, 0, 0.4196]], "relaxed_in": "r²SCAN+rVV10", "starting_structure": "a calculated one from the Alexandria database"}, "values": {"sites": {"Hg": {"Vzz_1e21_V_per_m2": 1.67, "asymmetry": 0.39, "Vzz_axis": "at 80° to its shortest bond (to Br)", "isotope": "201Hg", "quadrupole_coupling_size_MHz": 15.6, "highest_NQR_line_MHz": 7.99}, "Ge1": {"Vzz_1e21_V_per_m2": -3.05, "asymmetry": 0.23, "isotope": "73Ge", "quadrupole_coupling_size_MHz": 14.4, "highest_NQR_line_MHz": 2.4}, "Ge2": {"Vzz_1e21_V_per_m2": -2.94, "asymmetry": 0.29, "isotope": "73Ge", "quadrupole_coupling_size_MHz": 13.9, "highest_NQR_line_MHz": 2.31}, "Br1": {"Vzz_1e21_V_per_m2": -23.8, "asymmetry": 0.08, "isotope": "79Br", "quadrupole_coupling_size_MHz": 177, "highest_NQR_line_MHz": 88.8}, "Br2": {"Vzz_1e21_V_per_m2": 15.2, "asymmetry": 0.44, "isotope": "79Br", "quadrupole_coupling_size_MHz": 114, "highest_NQR_line_MHz": 58.6}, "Br3": {"Vzz_1e21_V_per_m2": 16.4, "asymmetry": 0.46, "isotope": "79Br", "quadrupole_coupling_size_MHz": 122, "highest_NQR_line_MHz": 63.2}, "Br4": {"Vzz_1e21_V_per_m2": -25.2, "asymmetry": 0.03, "isotope": "79Br", "quadrupole_coupling_size_MHz": 188, "highest_NQR_line_MHz": 93.9}}}, "ground_state": {"method": "r²SCAN+rVV10", "program": "dft", "energy_above_hull_meV_per_atom": 58, "magnetic_order": "none"}, "notes_on_the_results": {"notes": ["The remaining notes are on the crystal's structure and ground state.", "The crystal's strongest bonds, judged by their lengths, formed chains before its relaxation, and now form a three-dimensional network."]}, "run_times": {"this_property": ["r²SCAN+rVV10 single point with electric field gradients (13 atoms, 120 k-points): 34 s on 4 vCPUs (Intel Xeon)."]}}